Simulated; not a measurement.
{"material": "amorphous Si₃₆Al₂₈Sr₂₀B₁₆ oxide", "family": "silicate glasses and oxynitrides", "design": {"base": "Si", "second": "B", "second_percent": 16, "third": "Sr", "third_percent": 20, "fourth": "Al", "fourth_percent": 28, "nitrogen": 0}, "nominal_atomic_percent": {"Al": 10.85, "B": 6.2, "O": 61.24, "Si": 13.95, "Sr": 7.75}, "method": "One cell of this glass, which learned potentials quenched from the melt and DFT then relaxed. One cell's values scatter about the glass's. Springs kept the hot anions from pairing. So fast a quench leaves more disorder than a real glass has, and the composition may really crystallise or unmix. VASP then calculated the cells in r²SCAN+rVV10 at one k-point, without spin. A cell counts as relaxed if no force is over 0.15 eV/Å. A learned potential proposes how the ions follow a strain or a field, and directions in which it slides are pinned. That can leave one cell's modulus a fifth too high. The moduli are Voigt's averages, an upper bound. Neighbours are counted within 1.32 times the cation's usual distance to its three nearest anions, and their means are over the cations. The mean bond length averages each kind of bond's median. The formation energy is from the elements' crystals and molecules, whose runs had their own cutoff and k-meshes, with no correction. The electrons' responses are plain r²SCAN's. The spectrum is of independent electrons on a finer mesh, with the empty bands raised by HSE06's shift. Tauc's line is fitted where α is 30,000 to 200,000 per cm, and no gap is given where it ends well below the cells' lowest transitions. The index is at 633 nm, from ε∞ in a finite field, with that spectrum's dispersion.", "check_against_measurements": {"summary": "Against measurements on dense films and bulk glasses of oxides and oxynitrides, this method's mean error, and its root-mean-square error in a change, were: density 1% low and 5% (45 cases); Young's modulus 18% low and 21% (29 cases); index 1% high and 3% (34 cases); dielectric constant κ 3% low and 37% (76 cases); Tauc gap 13% low and 23% (31 cases, and 1 with no value). Over amorphous materials of all sorts, they were 1% high and 2% for 50 bond lengths, and 1% high and 13% for 53 coordination numbers. No formation energy or thermal conductivity was compared.", "properties": {"density": {"bar": "met", "least_change_taken_as_resolved": "12%"}, "Young's modulus": {"bar": "missed, with an error in a change of 21% (23% among films), against a bar of 11% and 64% for predicting no change", "least_change_taken_as_resolved": "26%"}, "refractive index": {"bar": "missed, with an error in a change of 4.1% among films, against a bar of 3.5% and 19% for predicting no change", "least_change_taken_as_resolved": "7%"}, "dielectric constant κ": {"bar": "missed, with an error in a change of 37% (45% among films), against a bar of 15% and 90% for predicting no change", "least_change_taken_as_resolved": "57%"}, "Tauc gap": {"bar": "missed, with an error in a change of 23%, against a bar of 9% and 39% for predicting no change", "least_change_taken_as_resolved": "26%"}, "mean bond length": {"bar": "missed, with an error in a change of 2.7% among films, against a bar of 2% and 22% for predicting no change", "least_change_taken_as_resolved": "4%"}, "mean coordination number": {"bar": "missed, with an error in a change of 13% (15% among films), against a bar of 10% and 69% for predicting no change", "least_change_taken_as_resolved": "17%"}}}, "atoms_in_the_cell": {"Al": 10, "B": 6, "O": 60, "Si": 14, "Sr": 8}, "density_g_per_cm3": 2.994, "youngs_modulus_gpa": 76.052, "mean_coordination": 4.5, "mean_bond_length_angstrom": 1.937, "formation_energy_ev_per_atom": -3.086, "static_dielectric_constant": 6.945, "refractive_index": 1.583, "tauc_gap_ev": 6.379, "bulk_modulus_gpa": 54.52, "shear_modulus_gpa": 30.0, "electronic_dielectric_constant": 2.473, "hse06_gap_between_levels_at_gamma_ev": 5.963, "failures": [], "structure_from_the_learned_potential": {"cubic_cell_side_angstrom": 11.014, "positions_angstrom": {"Al": [[10.712, 6.733, 6.966], [5.46, 7.544, 7.092], [5.661, 0.844, 7.524], [9.316, 0.006, 5.047], [3.591, 2.811, 5.424], [2.411, 1.689, 7.942], [1.02, 9.168, 2.023], [2.818, 3.105, 10.687], [5.896, 4.045, 0.395], [4.289, 10.311, 9.016]], "B": [[9.658, 5.592, 4.997], [8.204, 10.385, 1.348], [10.425, 9.897, 0.244], [5.464, 1.047, 4.593], [7.552, 0.708, 2.978], [3.283, 9.327, 6.804]], "O": [[3.98, 0.881, 8.201], [4.826, 3.254, 6.605], [7.275, 4.22, 6.611], [0.11, 6.182, 5.221], [6.267, 0.687, 3.482], [4.534, 3.061, 0.108], [5.759, 0.568, 5.794], [8.69, 0.928, 3.664], [9.268, 3.098, 7.93], [7.659, 4.13, 10.984], [8.107, 5.449, 8.739], [4.85, 7.818, 0.321], [5.846, 4.593, 4.571], [4.363, 1.776, 4.227], [3.004, 4.376, 4.944], [1.749, 4.302, 0.354], [6.229, 4.054, 2.112], [4.141, 5.467, 2.776], [8.134, 6.981, 10.799], [9.256, 0.543, 8.697], [10.774, 8.659, 0.764], [6.589, 6.599, 2.927], [4.621, 9.719, 2.197], [5.114, 5.839, 6.828], [0.317, 7.772, 2.996], [10.331, 5.039, 1.4], [0.939, 6.528, 8.049], [8.845, 6.776, 4.818], [9.551, 4.461, 4.294], [2.578, 10.248, 6.022], [0.24, 2.627, 1.873], [5.738, 7.648, 8.836], [0.274, 10.876, 1.282], [2.271, 1.601, 0.569], [2.431, 8.694, 1.041], [10.847, 1.639, 10.5], [3.095, 9.306, 8.18], [4.098, 10.259, 10.733], [9.66, 5.271, 6.666], [2.206, 2.285, 6.306], [2.521, 3.074, 8.99], [3.465, 6.41, 9.543], [9.444, 7.954, 7.158], [1.516, 4.738, 2.903], [0.879, 0.861, 8.176], [2.456, 6.813, 4.252], [1.726, 10.007, 3.447], [5.935, 10.321, 8.396], [0.071, 0.109, 5.151], [9.017, 10.274, 0.229], [5.876, 5.585, 10.398], [0.791, 8.562, 5.466], [6.988, 1.809, 8.069], [7.918, 9.416, 2.198], [6.936, 7.934, 6.264], [7.632, 0.674, 1.578], [8.628, 9.434, 5.067], [10.967, 10.082, 9.911], [8.918, 1.217, 6.239], [4.251, 8.529, 6.262]], "Si": [[3.994, 9.094, 0.885], [8.522, 1.636, 7.737], [2.807, 5.328, 3.67], [4.884, 6.898, 10.007], [1.316, 10.075, 4.992], [5.749, 5.271, 3.101], [0.688, 1.404, 0.854], [0.701, 4.282, 1.559], [7.617, 5.598, 10.269], [5.757, 4.509, 6.171], [8.485, 8.025, 5.84], [0.937, 7.347, 4.389], [8.531, 4.495, 7.535], [10.79, 0.564, 9.273]], "Sr": [[4.444, 1.054, 1.677], [2.804, 5.091, 7.668], [10.916, 2.709, 5.589], [9.081, 7.176, 2.036], [8.771, 3.37, 2.159], [7.92, 9.01, 9.211], [1.497, 7.939, 9.84], [6.062, 8.809, 3.805]]}}, "structure_relaxed_by_dft": {"cubic_cell_side_angstrom": 10.983, "positions_angstrom": {"Al": [[10.694, 6.72, 6.946], [5.443, 7.52, 7.074], [5.637, 0.843, 7.513], [9.292, 0.021, 5.027], [3.576, 2.799, 5.399], [2.392, 1.677, 7.913], [1.012, 9.148, 2.026], [2.807, 3.1, 10.651], [5.9, 4.025, 0.368], [4.266, 10.281, 9.004]], "B": [[9.645, 5.568, 4.993], [8.171, 10.365, 1.331], [10.392, 9.855, 0.24], [5.444, 1.031, 4.584], [7.535, 0.701, 2.959], [3.27, 9.302, 6.795]], "O": [[3.955, 0.873, 8.179], [4.814, 3.233, 6.579], [7.267, 4.204, 6.58], [0.129, 6.165, 5.209], [6.262, 0.679, 3.481], [4.527, 3.058, 0.072], [5.727, 0.55, 5.789], [8.682, 0.933, 3.632], [9.25, 3.09, 7.921], [7.667, 4.121, 10.947], [8.09, 5.453, 8.701], [4.843, 7.808, 0.329], [5.83, 4.58, 4.547], [4.339, 1.757, 4.205], [2.995, 4.367, 4.927], [1.742, 4.294, 0.354], [6.205, 4.006, 2.092], [4.123, 5.422, 2.736], [8.153, 6.982, 10.759], [9.215, 0.529, 8.67], [10.737, 8.622, 0.768], [6.57, 6.569, 2.888], [4.6, 9.706, 2.214], [5.102, 5.819, 6.805], [0.306, 7.767, 3.003], [10.281, 5.027, 1.397], [0.948, 6.495, 8.028], [8.829, 6.758, 4.802], [9.534, 4.439, 4.279], [2.573, 10.242, 6.025], [0.239, 2.621, 1.88], [5.725, 7.624, 8.813], [0.267, 10.839, 1.289], [2.27, 1.599, 0.571], [2.418, 8.656, 1.051], [10.813, 1.63, 10.47], [3.078, 9.266, 8.175], [4.072, 10.244, 10.719], [9.646, 5.253, 6.635], [2.191, 2.282, 6.282], [2.494, 3.059, 8.959], [3.456, 6.37, 9.534], [9.422, 7.933, 7.138], [1.495, 4.739, 2.897], [0.862, 0.857, 8.136], [2.469, 6.812, 4.223], [1.724, 9.984, 3.446], [5.911, 10.292, 8.387], [0.071, 0.123, 5.148], [8.98, 10.232, 0.215], [5.884, 5.585, 10.387], [0.805, 8.541, 5.475], [6.952, 1.818, 8.064], [7.883, 9.419, 2.212], [6.914, 7.915, 6.241], [7.6, 0.692, 1.552], [8.606, 9.417, 5.043], [10.946, 10.043, 9.88], [8.873, 1.223, 6.216], [4.23, 8.497, 6.247]], "Si": [[3.975, 9.076, 0.899], [8.484, 1.635, 7.719], [2.797, 5.316, 3.651], [4.875, 6.878, 9.988], [1.318, 10.06, 4.993], [5.731, 5.237, 3.07], [0.686, 1.397, 0.858], [0.687, 4.274, 1.554], [7.624, 5.595, 10.24], [5.745, 4.49, 6.147], [8.462, 8.008, 5.818], [0.948, 7.337, 4.384], [8.515, 4.484, 7.512], [10.751, 0.554, 9.241]], "Sr": [[4.468, 1.073, 1.662], [2.794, 5.06, 7.644], [10.898, 2.719, 5.569], [9.051, 7.164, 2.041], [8.738, 3.363, 2.179], [7.894, 8.995, 9.17], [1.472, 7.883, 9.832], [6.037, 8.777, 3.798]]}}, "run_times": ["melt and quench on the learned potential PET-MAD-S 1.6 (with VASP's single points, to correct its pressure), 6 runs (98 to 103 atoms): 2,987 to 7,414 s each on 4 vCPUs (AMD EPYC, Intel Xeon).", "r²SCAN+rVV10 relaxation in VASP, 6 runs (98 to 103 atoms): 221 to 1,340 s each on 16 vCPUs (AMD EPYC, Intel Xeon).", "r²SCAN response to a field in VASP, 4 runs (98 to 103 atoms): 639 to 2,129 s each on 16 vCPUs (AMD EPYC, Intel Xeon).", "r²SCAN+rVV10 force constants in VASP, 4 runs (98 to 103 atoms): 621 to 1,193 s each on 16 vCPUs (AMD EPYC, Intel Xeon).", "r²SCAN+rVV10 elastic constants in VASP, 6 runs (98 to 103 atoms): 753 to 1,710 s each on 16 vCPUs (AMD EPYC, Intel Xeon).", "HSE06 levels in VASP, 4 runs (98 to 103 atoms): 121 to 258 s each on 16 vCPUs (AMD EPYC, Intel Xeon).", "r²SCAN optical spectrum in VASP, 4 runs (98 to 103 atoms): 548 to 666 s each on 16 vCPUs (AMD EPYC, Intel Xeon).", "r²SCAN response to a field in VASP (again, by damped steps, as the Born charges had missed their sum rule), 2 runs (101 to 103 atoms): 1,141 to 2,745 s each on 16 vCPUs (AMD EPYC, Intel Xeon)."]}